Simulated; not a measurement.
{"formula": "Sr2CaAu4Ga3", "space_group": "P-4m2", "property": "Mössbauer parameters", "of": {"nucleus": "197Au"}, "method": {"name": "r²SCAN", "program": "dft", "known_error": "Those of linear gold(I) were 11 to 38% too small, and those of square-planar gold(III) up to 1.9 mm/s off, most of all where the measured one is near zero."}, "notes": ["Spin–orbit coupling is left out, which can move the gradients at and beside Au. In our tests it moved some heavy elements' by next to nothing, and Bi's in Bi₂Se₃ by over half.", "The line was fitted to shifts from −1.47 to +2.45 mm/s, so one outside that range may be further off."], "caution": "Some of these results are doubtful; see the notes after them.", "structure": {"cell": {"a": 4.546, "c": 11.228}, "sites": [["Sr", "2g", 0, 0.5, 0.274], ["Ca", "1a", 0, 0, 0], ["Au", "1c", 0.5, 0.5, 0.5], ["Au", "1d", 0, 0, 0.5], ["Au", "2g", 0, 0.5, 0.8432], ["Ga", "1b", 0.5, 0.5, 0], ["Ga", "2g", 0, 0.5, 0.6162]], "relaxed_in": "r²SCAN", "starting_structure": "a calculated one from the Alexandria database"}, "values": {"sites": {"Au1": {"isomer_shift_mm_per_s": null, "quadrupole_splitting_mm_per_s": 0.93, "Vzz_1e21_V_per_m2": 8.81, "asymmetry": 0, "Vzz_axis": "along c"}, "Au2": {"isomer_shift_mm_per_s": null, "quadrupole_splitting_mm_per_s": 0.68, "Vzz_1e21_V_per_m2": 6.41, "asymmetry": 0, "Vzz_axis": "along c"}, "Au3": {"isomer_shift_mm_per_s": null, "quadrupole_splitting_mm_per_s": 3.37, "Vzz_1e21_V_per_m2": 31.4, "asymmetry": 0.27, "Vzz_axis": "at right angles to c"}}}, "ground_state": {"method": "r²SCAN", "program": "dft", "energy_above_hull_meV_per_atom": 73, "magnetic_order": "none"}, "notes_on_the_results": {"notes": ["The parameters are for atoms at rest. Velocities are for the γ ray of 77.3 keV. The splitting has the sign of eQVzz, for the ground level's tabulated quadrupole moment Q of +547 mb (Stone, IAEA, INDC(NDS)-0833, 2021). A site's number counts its element's sites in the structure's order.", "At Au1 the isomer shift comes out as +3.88 mm/s.", "At Au2 the isomer shift comes out as +3.67 mm/s.", "At Au2, a coarser mesh of k-points changes the quadrupole splitting by 0.03 mm/s.", "At Au3 the isomer shift comes out as +5.72 mm/s.", "By Löwdin's projections in the DFT code, Au1's d orbitals hold 9.61 electrons, and dxy + dx²−y² − (dxz + dyz)/2 − dz² is 0.00, with z along the axis of Vzz; Au2's d orbitals hold 9.61 electrons, and dxy + dx²−y² − (dxz + dyz)/2 − dz² is 0.00, with z along the axis of Vzz; Au3's d orbitals hold 9.62 electrons, and dxy + dx²−y² − (dxz + dyz)/2 − dz² is −0.02, with z along the axis of Vzz. These counts move charge from anions to cations, so they compare only between sites with like neighbours, and to about 0.03 electron. A positive imbalance makes Vzz more positive, but uneven p orbitals, which aren't counted, often outweigh it.", "The isomer shift is against a source in Pt, from the density at the nucleus by a straight line that is fitted to the measured shifts of 12 sites. It misses those by nearly a fifth of their range, so the shift isn't given as a value."]}, "run_times": {"this_property": ["r²SCAN single point with electric field gradients (10 atoms, 1,620 k-points): 2.4 min on 4 vCPUs (Intel Xeon).", "r²SCAN single point with electric field gradients on a coarser k-mesh as a check (10 atoms, 784 k-points): 80 s on 4 vCPUs (Intel Xeon).", "r²SCAN single point (10 atoms, 384 k-points): 39 s on 4 vCPUs (AMD EPYC).", "Together these used 17 vCPU-minutes."]}}